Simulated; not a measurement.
{"formula": "SrLaSi2", "space_group": "Cmcm", "property": "magnetic moments under pressure", "method": {"name": "r²SCAN, from cells of slightly less and more volume with the shape and atoms relaxed, at 0 K", "program": "our DFT code", "known_error": "In our tests of r²SCAN on three strongly magnetic metals, the net moment's fall with pressure was within 12% of the measured one in two of them, but three times too small in YFe₂, and in 29 crystals whose d ln m/d ln V was 1 or more, another meta-GGA found no magnetic order in half, and typically differed by a factor of two in the rest."}, "notes": ["The remaining notes are on the crystal's structure and ground state.", "r²SCAN can give a metal moments that are too large, or that the real one lacks, and can choose the wrong order."], "structure": {"cell": {"a": 4.622, "b": 14.135, "c": 6.697}, "sites": [["Sr", "4c", 0, 0.2238, 0.25], ["La", "4c", 0, 0.9503, 0.25], ["Si", "8f", 0, 0.4184, 0.5674]], "relaxed_in": "r²SCAN", "starting_structure": "a guess, made by putting other elements into another crystal's structure, and relaxing or resizing it with learned potentials"}, "values": {"log_moment_slope_with_log_volume": 2.13, "hydrostatic_bulk_modulus_GPa": 45.9}, "ground_state": {"method": "r²SCAN", "program": "our DFT code", "energy_above_hull_meV_per_atom": 0, "magnetic_order": "antiferromagnetic"}, "repeats": [{"of": "a calculation under pressure", "report": ["This is VASP's calculation of the response to pressure, in r²SCAN, after the crystal was relaxed again.", "Under pressure: with 2% less and more volume (steps of 0.02 in ln V), and the shape and atoms relaxed, in the same magnetic order, the pressure changes by +0.96 and −0.88 GPa, which is a bulk modulus of 45.9 GPa.", "The integral of the spin density's size, which is 0.15 μB per atom, changes by −4.44% when squeezed and by +4.09% when stretched, so d ln m/d ln V is 2.13.", "To allow for noise, this repeat takes a kink 1.5 times as large as a first run would. It may leave a strained cell's shape less fully relaxed."], "run_times": {"this_calculation": ["The learned potential PET-OMat, finite-difference Hessian to precondition DFT's relaxation, 4 runs (16 atoms): 10 to 12 s each on 4 vCPUs (AMD EPYC), summing to 46 s."]}}], "notes_on_the_results": {"notes": ["With 2% less and more volume (steps of 0.02 in ln V), and the shape and atoms relaxed, in the same magnetic order, the pressure changes by +0.96 and −0.88 GPa, which is a bulk modulus of 45.9 GPa. Each 1% of volume changes a by 0.18%, b by 0.55% and c by 0.26%.", "The integral of the spin density's size, which is 0.15 μB per atom, changes by −4.51% when squeezed and by +4.01% when stretched, so d ln m/d ln V is 2.13."]}, "run_times": {"this_property": ["Our DFT code, r²SCAN relaxation in a fixed cell, 7 runs (16 atoms, 200 k-points, spin-polarised): from 33 s (1 step) to 74 s (5 steps) on 16 vCPUs (AMD EPYC), summing to 6.1 min."]}}